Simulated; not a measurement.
{"formula": "Ba(OH)I", "space_group": "Pnma", "property": "point defect", "of": {"defect": "O vacancy"}, "method": {"name": "DD-RSH-CAM supercell at one k-point, with the atoms held where r²SCAN+rVV10 left them after a search in PBEsol, and corrected for its size", "program": "VASP 6.6.1, with our DFT code for the band gap and the permittivities, and pydefect 0.10.1 for the correction", "known_error": "Seven anion vacancies' levels were 0.2 eV from measured ones on average."}, "notes": ["Charges from +2 to −2 were calculated, in a supercell of 64 atoms whose images lie 12.0 Å apart. There, at one mean-value k-point, away from Γ, VASP relaxed eleven defect structures with PBEsol, and then, with r²SCAN+rVV10, the best at each charge that the defect held. A relaxation stops, often at its first step in the second functional, once it is predicted to gain under 4 meV more in the first or 8 meV in the second, and that gain is counted. One that runs out of steps may have up to 50 meV left. The size correction (after Kumagai and Oba) uses a static permittivity of 7.2 to 9.9 by axis.", "In our tests on nine oxides of Zn, Cd or main-group metals, DD-RSH-CAM's gap was always wider than the measured one, by 0.7 eV on average. So this gap may be too wide, and levels may lie nearer one edge or both than is given.", "The remaining notes are on the crystal's structure and ground state.", "The gap in r²SCAN+rVV10 is typically 20 to 30% too narrow, by our tests.", "With spin–orbit coupling a gap in r²SCAN+rVV10 is usually too narrow, so it needn't be nearer the real one than the gap without."], "caution": "Some of these results are doubtful; see the notes after them.", "structure": {"cell": {"a": 7.981, "b": 4.481, "c": 11.002}, "sites": [["Ba", "4c", 0.1884, 0.25, 0.0813], ["O", "4c", 0.3676, 0.25, 0.4646], ["H", "4c", 0.285, 0.25, 0.4005], ["I", "4c", 0.4695, 0.25, 0.8195]], "relaxed_in": "r²SCAN+rVV10", "starting_structure": "a calculated one from the Materials Project"}, "values": {"host_band_gap_eV": 6.61, "stable_charges": [2, 0], "further_charges_may_be_stable": true, "transition_levels": [{"charges": "+2/0", "above_valence_band_eV": 2.28, "below_conduction_band_eV": 4.33}]}, "ground_state": {"method": "r²SCAN+rVV10", "program": "our DFT code", "energy_above_hull_meV_per_atom": 0, "magnetic_order": "none"}, "notes_on_the_results": {"notes": ["VASP then ran DD-RSH-CAM on five of the defect's structures and on the perfect cell, with the atoms held. Those are the states that were stable in r²SCAN or might become so, and the hybrid hasn't tested any other charge. The valence-band top is the perfect cell's highest level, moved by r²SCAN's step from its k-point to the true top, and the gap of 6.6 eV is DD-RSH-CAM's by our DFT code. These values leave out spin–orbit coupling, which narrows the ground state's gap by 0.28 eV. DD-RSH-CAM's share of exact exchange falls from 100% at short range to 29% at long range, which is the inverse of the crystal's electronic permittivity, and is half way between at 0.4 Å.", "A charge of −1 isn't counted, since its last carriers may belong to the host, and stay near the defect only in so small a cell. But it may be a real state of the defect.", "As the Fermi level rises through the gap, the defect's charge seems to go from +2 to 0, then −1. (+2/0) lies 2.28 eV above the valence-band top and 4.33 eV below the conduction-band bottom. It takes more than one electron at once (negative U), and there the charge +1 lies 0.66 eV higher. (0/−1) isn't settled, and came out 6.60 eV above the valence-band top and 0.01 eV below the conduction-band bottom.", "Counting from the valence-band top, the study from r²SCAN+rVV10's energies, in HSE06's gap of 5.3 eV, has (+2/0) at 1.43 eV. That puts (+2/0) 3.84 eV below HSE06's conduction-band bottom.", "At a charge of +2, one H atom nearby moves 2.1 Å away from the site, and then has 2 I at 1.92 Å. At a charge of 0, one H atom nearby moves 1.0 Å, into the empty site, and then has 3 Ba at 2.55 to 2.66 Å. At a charge of −1, with one unpaired electron and 67% of the atoms' spin on three Ba, one H atom nearby moves 1.1 Å, into the empty site, and then has 3 Ba at 2.48 to 2.61 Å.", "At a charge of +2, DD-RSH-CAM leaves a force of 1.0 eV/Å, net of any in the perfect cell, on an atom, so that state might gain up to some tenths of an eV by relaxing.", "At a charge of 0 and −1 it has in effect become H on O's site beside a vacancy of H. No barrier to that change was calculated, so a plain vacancy may persist, with other levels. Only the nearest neighbours are listed, so longer bonds may be left out."]}, "run_times": {"this_property": ["Our DFT code, r²SCAN DFPT permittivity and Born charges with their ground state (16 atoms, 30 k-points, further k-points of its own for the field's response): 22 s on 16 vCPUs (AMD EPYC).", "Our DFT code, RPA@r²SCAN dielectric matrix at one q-point with its ground state (16 atoms, 2 k-points, 1,641 empty bands, 150 eV screening cutoff): 38 s on 16 vCPUs (AMD EPYC).", "Our DFT code, DD-RSH-CAM single point (16 atoms, 20 k-points): 2.3 min on 16 vCPUs (Intel Xeon).", "Our DFT code, DD-RSH-CAM's screened stand-in single point with band energies (16 atoms, 20 k-points, bands at 3 k-points): 1.9 min on 16 vCPUs (AMD EPYC).", "Our DFT code, r²SCAN single point, 2 runs (16 atoms): 10 s (30 k-points) and 23 s (108 k-points) on 4 vCPUs (AMD EPYC).", "Our DFT code, r²SCAN single point with band energies (16 atoms, 30 k-points, bands at 66 k-points): 23 s on 16 vCPUs (Intel Xeon).", "Our DFT code, r²SCAN single point with band energies, 2 runs (16 atoms, 30 k-points): 13 s (bands at 6 k-points) and 14 s (bands at 9 k-points) on 4 vCPUs (AMD EPYC).", "Our DFT code, HSE06 single point with band energies (16 atoms, 20 k-points, bands at 2 k-points): 66 s on 16 vCPUs (AMD EPYC).", "Our DFT code, r²SCAN single point with band energies (16 atoms, 72 k-points, bands at 4 k-points): 18 s on 4 vCPUs (Intel Xeon).", "Our DFT code, r²SCAN DFPT Γ-point phonons, permittivity and Born charges with their ground state (16 atoms, 30 k-points, further k-points of its own for the field's response): 44 s on 16 vCPUs (AMD EPYC).", "pydefect, finite-size charge corrections, 17 runs: 2 to 4 s each on 4 vCPUs, summing to 47 s.", "Its runs, timed or not, include those on the perfect crystal, and the semilocal search for the defect's structures."]}}